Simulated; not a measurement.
{"material": "amorphous Zr₀.₇Nb₀.₃O₂.₁₅ on GaN", "family": "amorphous insulators on GaN and silicon carbide", "design": {"channel": "GaN", "host": "Zr", "guest": "Nb", "share": 0.3, "nitrogen": 0}, "what": "one periodic stack of amorphous Zr₀.₇Nb₀.₃O₂.₁₅ and GaN(0001), with two interfaces", "formula": "Ga120Nb10Zr23H18N120O80", "method": "Quenched from the melt with the learned potential PET-MAD, and partly relaxed in r²SCAN with the channel's inner planes held. The barriers use this stack's line-up, HSE06 edges for the channel, and dielectric-dependent PBE0 edges for the vibrating glass. The channel is two mirrored halves, whose backs are capped with hydrogen and face each other across a gap.", "check_against_measurements": {"summary": "Barriers for holes were compared with 18 photoemission values from three groups, mostly of simple oxides on GaN. A change of insulator within one group's values was 0.63 eV off, against 1.03 eV for predicting no change, but among the metal oxides alone it was hardly better than predicting no change. Barriers for electrons failed the same check (1.6 eV off, no better than no change), and oxynitrides, the interface's own dipole and the other properties are unchecked.", "properties": {"barrier for holes": {"bar": "missed, with an error in a change of 0.63 eV, where 0.5 was allowed and predicting no change gives 1.03", "least_change_taken_as_resolved": "0.65 eV"}}, "failed": {"barrier for electrons": "an error in a change of 1.63 eV, against a bar of 0.50 and 1.60 for predicting no change"}}, "known_limit": "Against 12 measured cases on GaN and SiC, ten of this method's conduction edges were within about 0.8 eV, as often high as low. MgO's was about 3 eV too low, and that of an oxide of Al and Ti 1.5 eV too high. So a change in the barrier for electrons between insulators was no better than predicting none.", "caveats": ["By our own rule, a cell is partly crystallised if its cations' strongest Bragg peak is over half a perfect crystal's. Glassy ones have 0.15 to 0.4 of it, and some lie between.", "The hybrid's gaps of these glasses can miss those of real films by about 2 eV either way. Silica's is 9.9 eV against a measured 8.9 (Afanas'ev and Stesmans, 2000), and MgO's barriers on GaN are 2.3 eV for holes and 0.1 for electrons, against a measured 1.2 and 2.8 (Supardan and colleagues, 2019)."], "against_photoemission": "This very pair wasn't compared. In the check's ZrO₂ on GaN, the insulator's conduction edge over the channel's valence edge is 0.32 eV below one group's measured value, and the barrier for holes is 0.75 eV above one group's measured value. This design may miss by another amount.", "quench_ps": 13.8, "partly_crystallised": false, "strongest_bragg_peak_of_the_cations": 0.374, "barriers_ev": {"electrons": 0.652, "holes": 1.247}, "r2scan_gap_at_one_k_point_ev": 2.37, "largest_force_left_ev_angstrom": 0.15, "structure_from_learned_potential": {"lattice_angstrom": [[9.567, 5.524, 0.0], [-9.567, 5.524, 0.0], [0.0, 0.0, 47.135]], "sites_fractional": [["Ga", 0.9949, 0.4946, 0.5951], ["Ga", 0.1636, 0.8277, 0.5952], ["Ga", 0.9947, 0.9941, 0.5959], ["Ga", 0.1667, 0.3368, 0.5963], ["Ga", 0.3339, 0.6656, 0.5928], ["Ga", 0.3286, 0.1638, 0.5965], ["Ga", 0.4996, 0.5, 0.5952], ["Ga", 0.6647, 0.8303, 0.5949], ["Ga", 0.4981, 0.9985, 0.5955], ["Ga", 0.6603, 0.3295, 0.5967], ["Ga", 0.83, 0.6607, 0.5936], ["Ga", 0.8308, 0.1638, 0.5951], ["N", 0.1627, 0.6616, 0.5816], ["N", 0.3309, 0.9975, 0.5822], ["N", 0.1622, 0.1655, 0.5835], ["N", 0.3322, 0.4981, 0.5809], ["N", 0.5015, 0.8355, 0.581], ["N", 0.4942, 0.3304, 0.5821], ["N", 0.6648, 0.6657, 0.5808], ["N", 0.8317, 0.997, 0.5816], ["N", 0.6635, 0.1647, 0.582], ["N", 0.8282, 0.4923, 0.5817], ["N", 0.9992, 0.8299, 0.5814], ["N", 0.9976, 0.3296, 0.5818], ["Ga", 0.1657, 0.666, 0.5401], ["Ga", 0.3334, 1.0, 0.5406], ["Ga", 0.1662, 0.1667, 0.5411], ["Ga", 0.3333, 0.4992, 0.54], ["Ga", 0.5011, 0.8345, 0.5399], ["Ga", 0.4993, 0.3329, 0.5407], ["Ga", 0.6661, 0.6666, 0.5399], ["Ga", 0.8333, 0.9996, 0.5404], ["Ga", 0.6663, 0.1666, 0.5406], ["Ga", 0.8323, 0.4982, 0.5403], ["Ga", 0.0001, 0.8332, 0.5402], ["Ga", 0.9999, 0.3327, 0.5404], ["N", 0.0, 0.5, 0.5266], ["N", 0.1667, 0.8333, 0.5266], ["N", 0.0, 0.0, 0.5266], ["N", 0.1667, 0.3333, 0.5266], ["N", 0.3333, 0.6667, 0.5266], ["N", 0.3333, 0.1667, 0.5266], ["N", 0.5, 0.5, 0.5266], ["N", 0.6667, 0.8333, 0.5266], ["N", 0.5, 0.0, 0.5266], ["N", 0.6667, 0.3333, 0.5266], ["N", 0.8333, 0.6667, 0.5266], ["N", 0.8333, 0.1667, 0.5266], ["Ga", 0.0, 0.5, 0.4851], ["Ga", 0.1667, 0.8333, 0.4851], ["Ga", 0.0, 0.0, 0.4851], ["Ga", 0.1667, 0.3333, 0.4851], ["Ga", 0.3333, 0.6667, 0.4851], ["Ga", 0.3333, 0.1667, 0.4851], ["Ga", 0.5, 0.5, 0.4851], ["Ga", 0.6667, 0.8333, 0.4851], ["Ga", 0.5, 0.0, 0.4851], ["Ga", 0.6667, 0.3333, 0.4851], ["Ga", 0.8333, 0.6667, 0.4851], ["Ga", 0.8333, 0.1667, 0.4851], ["N", 0.1667, 0.6667, 0.4715], ["N", 0.3333, 1.0, 0.4715], ["N", 0.1667, 0.1667, 0.4715], ["N", 0.3333, 0.5, 0.4715], ["N", 0.5, 0.8333, 0.4715], ["N", 0.5, 0.3333, 0.4715], ["N", 0.6667, 0.6667, 0.4715], ["N", 0.8333, 1.0, 0.4715], ["N", 0.6667, 0.1667, 0.4715], ["N", 0.8333, 0.5, 0.4715], ["N", 0.0, 0.8333, 0.4715], ["N", 1.0, 0.3333, 0.4715], ["Ga", 0.1667, 0.6667, 0.43], ["Ga", 0.3333, 1.0, 0.43], ["Ga", 0.1667, 0.1667, 0.43], ["Ga", 0.3333, 0.5, 0.43], ["Ga", 0.5, 0.8333, 0.43], ["Ga", 0.5, 0.3333, 0.43], ["Ga", 0.6667, 0.6667, 0.43], ["Ga", 0.8333, 1.0, 0.43], ["Ga", 0.6667, 0.1667, 0.43], ["Ga", 0.8333, 0.5, 0.43], ["Ga", 0.0, 0.8333, 0.43], ["Ga", 1.0, 0.3333, 0.43], ["N", 0.0, 0.5, 0.4164], ["N", 0.1667, 0.8333, 0.4164], ["N", 0.0, 0.0, 0.4164], ["N", 0.1667, 0.3333, 0.4164], ["N", 0.3333, 0.6667, 0.4164], ["N", 0.3333, 0.1667, 0.4164], ["N", 0.5, 0.5, 0.4164], ["N", 0.6667, 0.8333, 0.4164], ["N", 0.5, 0.0, 0.4164], ["N", 0.6667, 0.3333, 0.4164], ["N", 0.8333, 0.6667, 0.4164], ["N", 0.8333, 0.1667, 0.4164], ["Ga", 0.0, 0.5, 0.3749], ["Ga", 0.1667, 0.8333, 0.3749], ["Ga", 0.0, 0.0, 0.3749], ["Ga", 0.1667, 0.3333, 0.3749], ["Ga", 0.3333, 0.6667, 0.3749], ["Ga", 0.3333, 0.1667, 0.3749], ["Ga", 0.5, 0.5, 0.3749], ["Ga", 0.6667, 0.8333, 0.3749], ["Ga", 0.5, 0.0, 0.3749], ["Ga", 0.6667, 0.3333, 0.3749], ["Ga", 0.8333, 0.6667, 0.3749], ["Ga", 0.8333, 0.1667, 0.3749], ["N", 0.1667, 0.6667, 0.3613], ["N", 0.3333, 1.0, 0.3613], ["N", 0.1667, 0.1667, 0.3613], ["N", 0.3333, 0.5, 0.3613], ["N", 0.5, 0.8333, 0.3613], ["N", 0.5, 0.3333, 0.3613], ["N", 0.6667, 0.6667, 0.3613], ["N", 0.8333, 1.0, 0.3613], ["N", 0.6667, 0.1667, 0.3613], ["N", 0.8333, 0.5, 0.3613], ["N", 0.0, 0.8333, 0.3613], ["N", 1.0, 0.3333, 0.3613], ["H", 0.3333, 1.0, 0.3396], ["H", 0.1667, 0.1667, 0.3396], ["H", 0.3333, 0.5, 0.3396], ["H", 0.5, 0.8333, 0.3396], ["H", 0.6667, 0.6667, 0.3396], ["H", 0.6667, 0.1667, 0.3396], ["H", 0.8333, 0.5, 0.3396], ["H", 0.0, 0.8333, 0.3396], ["H", 1.0, 0.3333, 0.3396], ["Ga", 0.0001, 0.5024, 0.9991], ["Ga", 0.1609, 0.8304, 0.9983], ["Ga", 0.9959, 0.9982, 0.9997], ["Ga", 0.1637, 0.3326, 0.0003], ["Ga", 0.3318, 0.6642, 0.0014], ["Ga", 0.3272, 0.1644, 0.0007], ["Ga", 0.4968, 0.4975, 0.0009], ["Ga", 0.6637, 0.8332, 0.0003], ["Ga", 0.4972, 0.9995, 0.0022], ["Ga", 0.6634, 0.3338, 0.0006], ["Ga", 0.8299, 0.6671, 0.9995], ["Ga", 0.8295, 0.1676, 0.0002], ["N", 0.1654, 0.6679, 0.0135], ["N", 0.3256, 0.9964, 0.0133], ["N", 0.1601, 0.1647, 0.0141], ["N", 0.3307, 0.497, 0.0142], ["N", 0.4972, 0.8318, 0.0142], ["N", 0.4958, 0.3302, 0.0139], ["N", 0.6638, 0.6657, 0.0137], ["N", 0.8319, 0.0019, 0.0137], ["N", 0.6659, 0.1695, 0.0146], ["N", 0.8323, 0.5011, 0.0129], ["N", 0.9966, 0.8323, 0.013], ["N", 0.9975, 0.3346, 0.0133], ["Ga", 0.1663, 0.6671, 0.0548], ["Ga", 0.3315, 0.9991, 0.0548], ["Ga", 0.1654, 0.1663, 0.0551], ["Ga", 0.3329, 0.4993, 0.0553], ["Ga", 0.5, 0.833, 0.0554], ["Ga", 0.4995, 0.3327, 0.0552], ["Ga", 0.6667, 0.6668, 0.055], ["Ga", 0.8337, 0.0006, 0.0549], ["Ga", 0.6674, 0.1676, 0.0555], ["Ga", 0.8337, 0.5004, 0.0546], ["Ga", 0.9999, 0.8334, 0.0546], ["Ga", 0.9998, 0.3337, 0.0547], ["N", 0.0, 0.5, 0.0687], ["N", 0.1667, 0.8333, 0.0687], ["N", 0.0, 0.0, 0.0687], ["N", 0.1667, 0.3333, 0.0687], ["N", 0.3333, 0.6667, 0.0687], ["N", 0.3333, 0.1667, 0.0687], ["N", 0.5, 0.5, 0.0687], ["N", 0.6667, 0.8333, 0.0687], ["N", 0.5, 0.0, 0.0687], ["N", 0.6667, 0.3333, 0.0687], ["N", 0.8333, 0.6667, 0.0687], ["N", 0.8333, 0.1667, 0.0687], ["Ga", 0.0, 0.5, 0.1102], ["Ga", 0.1667, 0.8333, 0.1102], ["Ga", 0.0, 0.0, 0.1102], ["Ga", 0.1667, 0.3333, 0.1102], ["Ga", 0.3333, 0.6667, 0.1102], ["Ga", 0.3333, 0.1667, 0.1102], ["Ga", 0.5, 0.5, 0.1102], ["Ga", 0.6667, 0.8333, 0.1102], ["Ga", 0.5, 0.0, 0.1102], ["Ga", 0.6667, 0.3333, 0.1102], ["Ga", 0.8333, 0.6667, 0.1102], ["Ga", 0.8333, 0.1667, 0.1102], ["N", 0.1667, 0.6667, 0.1238], ["N", 0.3333, 1.0, 0.1238], ["N", 0.1667, 0.1667, 0.1238], ["N", 0.3333, 0.5, 0.1238], ["N", 0.5, 0.8333, 0.1238], ["N", 0.5, 0.3333, 0.1238], ["N", 0.6667, 0.6667, 0.1238], ["N", 0.8333, 1.0, 0.1238], ["N", 0.6667, 0.1667, 0.1238], ["N", 0.8333, 0.5, 0.1238], ["N", 0.0, 0.8333, 0.1238], ["N", 1.0, 0.3333, 0.1238], ["Ga", 0.1667, 0.6667, 0.1653], ["Ga", 0.3333, 1.0, 0.1653], ["Ga", 0.1667, 0.1667, 0.1653], ["Ga", 0.3333, 0.5, 0.1653], ["Ga", 0.5, 0.8333, 0.1653], ["Ga", 0.5, 0.3333, 0.1653], ["Ga", 0.6667, 0.6667, 0.1653], ["Ga", 0.8333, 1.0, 0.1653], ["Ga", 0.6667, 0.1667, 0.1653], ["Ga", 0.8333, 0.5, 0.1653], ["Ga", 0.0, 0.8333, 0.1653], ["Ga", 1.0, 0.3333, 0.1653], ["N", 0.0, 0.5, 0.1789], ["N", 0.1667, 0.8333, 0.1789], ["N", 0.0, 0.0, 0.1789], ["N", 0.1667, 0.3333, 0.1789], ["N", 0.3333, 0.6667, 0.1789], ["N", 0.3333, 0.1667, 0.1789], ["N", 0.5, 0.5, 0.1789], ["N", 0.6667, 0.8333, 0.1789], ["N", 0.5, 0.0, 0.1789], ["N", 0.6667, 0.3333, 0.1789], ["N", 0.8333, 0.6667, 0.1789], ["N", 0.8333, 0.1667, 0.1789], ["Ga", 0.0, 0.5, 0.2204], ["Ga", 0.1667, 0.8333, 0.2204], ["Ga", 0.0, 0.0, 0.2204], ["Ga", 0.1667, 0.3333, 0.2204], ["Ga", 0.3333, 0.6667, 0.2204], ["Ga", 0.3333, 0.1667, 0.2204], ["Ga", 0.5, 0.5, 0.2204], ["Ga", 0.6667, 0.8333, 0.2204], ["Ga", 0.5, 0.0, 0.2204], ["Ga", 0.6667, 0.3333, 0.2204], ["Ga", 0.8333, 0.6667, 0.2204], ["Ga", 0.8333, 0.1667, 0.2204], ["N", 0.1667, 0.6667, 0.234], ["N", 0.3333, 1.0, 0.234], ["N", 0.1667, 0.1667, 0.234], ["N", 0.3333, 0.5, 0.234], ["N", 0.5, 0.8333, 0.234], ["N", 0.5, 0.3333, 0.234], ["N", 0.6667, 0.6667, 0.234], ["N", 0.8333, 1.0, 0.234], ["N", 0.6667, 0.1667, 0.234], ["N", 0.8333, 0.5, 0.234], ["N", 0.0, 0.8333, 0.234], ["N", 1.0, 0.3333, 0.234], ["H", 0.3333, 1.0, 0.2556], ["H", 0.1667, 0.1667, 0.2556], ["H", 0.3333, 0.5, 0.2556], ["H", 0.5, 0.8333, 0.2556], ["H", 0.6667, 0.6667, 0.2556], ["H", 0.6667, 0.1667, 0.2556], ["H", 0.8333, 0.5, 0.2556], ["H", 0.0, 0.8333, 0.2556], ["H", 1.0, 0.3333, 0.2556], ["Zr", 0.2816, 0.0966, 0.8256], ["O", 0.3611, 0.6944, 0.6309], ["O", 0.1302, 0.0698, 0.7988], ["O", 0.3137, 0.968, 0.6795], ["O", 0.7075, 0.181, 0.7956], ["Nb", 0.0761, 0.4263, 0.6614], ["Zr", 0.6218, 0.1694, 0.9377], ["O", 0.0204, 0.5083, 0.96], ["O", 0.2199, 0.597, 0.6759], ["O", 0.375, 0.4659, 0.6913], ["O", 0.5171, 0.5553, 0.8546], ["O", 0.3504, 0.2, 0.8655], ["Zr", 0.986, 0.3481, 0.9335], ["O", 0.3286, 0.6481, 0.9624], ["O", 0.4402, 0.2493, 0.6974], ["O", 0.7988, 0.9634, 0.6873], ["Zr", 0.4448, 0.6123, 0.6611], ["O", 0.8442, 0.864, 0.9085], ["O", 0.5875, 0.6181, 0.7431], ["O", 0.8925, 0.1817, 0.7295], ["O", 0.1996, 0.9268, 0.8547], ["O", 0.8133, 0.6448, 0.6317], ["O", 0.4922, 0.9906, 0.637], ["O", 0.1059, 0.7497, 0.9014], ["O", 0.2932, 0.0325, 0.7445], ["Zr", 0.6734, 0.0012, 0.6584], ["O", 0.4696, 0.9831, 0.869], ["O", 0.5703, 0.6019, 0.9135], ["O", 0.8272, 0.1788, 0.9602], ["O", 0.43, 0.5945, 0.7989], ["O", 0.1464, 0.0899, 0.6945], ["Nb", 0.177, 0.1827, 0.9354], ["Zr", 0.7365, 0.1146, 0.7599], ["Zr", 0.4749, 0.1647, 0.6602], ["O", 0.6196, 0.3004, 0.8422], ["Zr", 0.8205, 0.9896, 0.9364], ["O", 0.6474, 0.1546, 0.6826], ["Zr", 0.9808, 0.8038, 0.9292], ["O", 0.636, 0.67, 0.6868], ["O", 0.6115, 0.4031, 0.8919], ["Nb", 0.512, 0.3767, 0.8551], ["O", 0.6141, 0.9242, 0.7437], ["Nb", 0.8374, 0.6864, 0.8177], ["O", 0.6583, 0.3473, 0.9607], ["O", 0.1757, 0.3827, 0.6347], ["Nb", 0.7811, 0.3787, 0.8727], ["O", 0.1615, 0.4993, 0.9166], ["O", 0.3594, 0.8913, 0.9181], ["Nb", 0.9807, 0.0013, 0.7729], ["Nb", 0.2861, 0.1625, 0.7264], ["Nb", 0.9744, 0.1054, 0.7071], ["O", 0.5098, 0.0313, 0.9649], ["Zr", 0.3741, 0.5284, 0.9321], ["O", 0.7146, 0.2713, 0.7404], ["Zr", 0.7128, 0.69, 0.8792], ["O", 0.9669, 0.5033, 0.8659], ["O", 0.7574, 0.5564, 0.8527], ["O", 0.9697, 0.8148, 0.6811], ["O", 0.94, 0.4132, 0.6926], ["O", 0.1298, 0.7985, 0.9587], ["Nb", 0.511, 0.8818, 0.8951], ["O", 0.684, 0.857, 0.9624], ["Zr", 0.8085, 0.7738, 0.6571], ["O", 0.824, 0.6657, 0.9597], ["Zr", 0.5315, 0.47, 0.7107], ["O", 0.4994, 0.5219, 0.6334], ["Zr", 0.2126, 0.693, 0.9337], ["O", 0.4972, 0.8183, 0.68], ["O", 0.8722, 0.0698, 0.784], ["O", 0.0288, 0.2434, 0.6805], ["O", 0.6116, 0.2947, 0.6342], ["O", 0.6654, 0.0191, 0.9154], ["Zr", 0.3199, 0.8062, 0.6606], ["O", 0.9802, 0.9551, 0.6348], ["O", 0.8085, 0.801, 0.842], ["O", 0.8727, 0.9168, 0.7353], ["O", 0.8287, 0.6316, 0.9074], ["O", 0.1603, 0.3315, 0.9606], ["O", 0.4781, 0.1618, 0.9131], ["O", 0.8101, 0.1397, 0.6335], ["O", 0.8987, 0.8153, 0.7857], ["O", 0.1728, 0.8213, 0.6349], ["O", 0.3936, 0.6968, 0.91], ["Zr", 0.6649, 0.5083, 0.9349], ["O", 0.9865, 0.473, 0.6344], ["Zr", 0.4931, 0.4757, 0.7828], ["O", 0.4188, 0.0578, 0.8126], ["O", 0.1065, 0.1434, 0.743], ["Zr", 0.1204, 0.7061, 0.8573], ["O", 0.989, 0.9889, 0.9594], ["O", 0.3054, 0.3335, 0.9146], ["O", 0.67, 0.8339, 0.6353], ["O", 0.6832, 0.5461, 0.7968], ["O", 0.7633, 0.2133, 0.8604], ["Nb", 0.7573, 0.3257, 0.7034], ["Zr", 0.6019, 0.0915, 0.8293], ["O", 0.4123, 0.3254, 0.816], ["O", 0.8109, 0.335, 0.9127], ["O", 0.2897, 0.1698, 0.9629], ["Zr", 0.465, 0.7093, 0.834], ["O", 0.5679, 0.8983, 0.8202], ["O", 0.4101, 0.3438, 0.747], ["O", 0.0077, 0.6916, 0.8228], ["O", 0.5962, 0.805, 0.8722], ["O", 0.147, 0.0134, 0.9146], ["O", 0.3059, 0.1306, 0.6359], ["Zr", 0.3106, 0.0155, 0.8931], ["O", 0.704, 0.4575, 0.6983], ["Zr", 0.6733, 0.8103, 0.7229], ["Zr", 0.134, 0.9589, 0.6607], ["O", 0.0011, 0.1753, 0.9202], ["O", 0.5002, 0.4973, 0.9616], ["O", 0.2877, 0.6924, 0.849]]}, "structure_after_r2scan": {"lattice_angstrom": [[9.567, 5.524, 0.0], [-9.567, 5.524, 0.0], [0.0, 0.0, 47.135]], "sites_fractional": [["Ga", 0.9982, 0.496, 0.5952], ["Ga", 0.1667, 0.8294, 0.5951], ["Ga", 0.9982, 0.9961, 0.5954], ["Ga", 0.1698, 0.3382, 0.5958], ["Ga", 0.3371, 0.6674, 0.5929], ["Ga", 0.3322, 0.1657, 0.5959], ["Ga", 0.5024, 0.5021, 0.5952], ["Ga", 0.6679, 0.8321, 0.5951], ["Ga", 0.5014, 0.0001, 0.5954], ["Ga", 0.6638, 0.3315, 0.5962], ["Ga", 0.833, 0.6627, 0.5937], ["Ga", 0.8334, 0.1649, 0.5947], ["N", 0.1657, 0.6632, 0.5817], ["N", 0.334, 0.9989, 0.5821], ["N", 0.1654, 0.1671, 0.5832], ["N", 0.3353, 0.5002, 0.5808], ["N", 0.5048, 0.8372, 0.581], ["N", 0.4974, 0.3326, 0.582], ["N", 0.6681, 0.6675, 0.5808], ["N", 0.8346, 0.9982, 0.5815], ["N", 0.6662, 0.1663, 0.5818], ["N", 0.8318, 0.4947, 0.5818], ["N", 0.0022, 0.8315, 0.5813], ["N", 0.0005, 0.3312, 0.5817], ["Ga", 0.1661, 0.6662, 0.5402], ["Ga", 0.3338, 0.0, 0.5405], ["Ga", 0.1665, 0.167, 0.5409], ["Ga", 0.3337, 0.4996, 0.5399], ["Ga", 0.5015, 0.8348, 0.5399], ["Ga", 0.4997, 0.3334, 0.5406], ["Ga", 0.6665, 0.667, 0.54], ["Ga", 0.8335, 0.9996, 0.5403], ["Ga", 0.6664, 0.1667, 0.5405], ["Ga", 0.8329, 0.4987, 0.5403], ["Ga", 0.0005, 0.8333, 0.5402], ["Ga", 0.0003, 0.333, 0.5403], ["N", 0.0, 0.5, 0.5266], ["N", 0.1667, 0.8333, 0.5266], ["N", 0.0, 0.0, 0.5266], ["N", 0.1667, 0.3333, 0.5266], ["N", 0.3333, 0.6667, 0.5266], ["N", 0.3333, 0.1667, 0.5266], ["N", 0.5, 0.5, 0.5266], ["N", 0.6667, 0.8333, 0.5266], ["N", 0.5, 0.0, 0.5266], ["N", 0.6667, 0.3333, 0.5266], ["N", 0.8333, 0.6667, 0.5266], ["N", 0.8333, 0.1667, 0.5266], ["Ga", 0.0, 0.5, 0.4851], ["Ga", 0.1667, 0.8333, 0.4851], ["Ga", 0.0, 0.0, 0.4851], ["Ga", 0.1667, 0.3333, 0.4851], ["Ga", 0.3333, 0.6667, 0.4851], ["Ga", 0.3333, 0.1667, 0.4851], ["Ga", 0.5, 0.5, 0.4851], ["Ga", 0.6667, 0.8333, 0.4851], ["Ga", 0.5, 0.0, 0.4851], ["Ga", 0.6667, 0.3333, 0.4851], ["Ga", 0.8333, 0.6667, 0.4851], ["Ga", 0.8333, 0.1667, 0.4851], ["N", 0.1667, 0.6667, 0.4715], ["N", 0.3333, 1.0, 0.4715], ["N", 0.1667, 0.1667, 0.4715], ["N", 0.3333, 0.5, 0.4715], ["N", 0.5, 0.8333, 0.4715], ["N", 0.5, 0.3333, 0.4715], ["N", 0.6667, 0.6667, 0.4715], ["N", 0.8333, 1.0, 0.4715], ["N", 0.6667, 0.1667, 0.4715], ["N", 0.8333, 0.5, 0.4715], ["N", 0.0, 0.8333, 0.4715], ["N", 1.0, 0.3333, 0.4715], ["Ga", 0.1667, 0.6667, 0.43], ["Ga", 0.3333, 1.0, 0.43], ["Ga", 0.1667, 0.1667, 0.43], ["Ga", 0.3333, 0.5, 0.43], ["Ga", 0.5, 0.8333, 0.43], ["Ga", 0.5, 0.3333, 0.43], ["Ga", 0.6667, 0.6667, 0.43], ["Ga", 0.8333, 1.0, 0.43], ["Ga", 0.6667, 0.1667, 0.43], ["Ga", 0.8333, 0.5, 0.43], ["Ga", 0.0, 0.8333, 0.43], ["Ga", 1.0, 0.3333, 0.43], ["N", 0.0, 0.5, 0.4164], ["N", 0.1667, 0.8333, 0.4164], ["N", 0.0, 0.0, 0.4164], ["N", 0.1667, 0.3333, 0.4164], ["N", 0.3333, 0.6667, 0.4164], ["N", 0.3333, 0.1667, 0.4164], ["N", 0.5, 0.5, 0.4164], ["N", 0.6667, 0.8333, 0.4164], ["N", 0.5, 0.0, 0.4164], ["N", 0.6667, 0.3333, 0.4164], ["N", 0.8333, 0.6667, 0.4164], ["N", 0.8333, 0.1667, 0.4164], ["Ga", 0.0, 0.5, 0.3749], ["Ga", 0.1667, 0.8333, 0.3749], ["Ga", 0.0, 0.0, 0.3749], ["Ga", 0.1667, 0.3333, 0.3749], ["Ga", 0.3333, 0.6667, 0.3749], ["Ga", 0.3333, 0.1667, 0.3749], ["Ga", 0.5, 0.5, 0.3749], ["Ga", 0.6667, 0.8333, 0.3749], ["Ga", 0.5, 0.0, 0.3749], ["Ga", 0.6667, 0.3333, 0.3749], ["Ga", 0.8333, 0.6667, 0.3749], ["Ga", 0.8333, 0.1667, 0.3749], ["N", 0.1667, 0.6667, 0.3613], ["N", 0.3333, 1.0, 0.3613], ["N", 0.1667, 0.1667, 0.3613], ["N", 0.3333, 0.5, 0.3613], ["N", 0.5, 0.8333, 0.3613], ["N", 0.5, 0.3333, 0.3613], ["N", 0.6667, 0.6667, 0.3613], ["N", 0.8333, 1.0, 0.3613], ["N", 0.6667, 0.1667, 0.3613], ["N", 0.8333, 0.5, 0.3613], ["N", 0.0, 0.8333, 0.3613], ["N", 1.0, 0.3333, 0.3613], ["H", 0.3333, 1.0, 0.3396], ["H", 0.1667, 0.1667, 0.3396], ["H", 0.3333, 0.5, 0.3396], ["H", 0.5, 0.8333, 0.3396], ["H", 0.6667, 0.6667, 0.3396], ["H", 0.6667, 0.1667, 0.3396], ["H", 0.8333, 0.5, 0.3396], ["H", 0.0, 0.8333, 0.3396], ["H", 1.0, 0.3333, 0.3396], ["Ga", 0.0031, 0.5043, 0.9992], ["Ga", 0.164, 0.8319, 0.9984], ["Ga", 0.9989, 0.9998, 0.9996], ["Ga", 0.1663, 0.3339, 0.0004], ["Ga", 0.3341, 0.6652, 0.0017], ["Ga", 0.3299, 0.1664, 0.0009], ["Ga", 0.4999, 0.4992, 0.0006], ["Ga", 0.6663, 0.8347, 0.0001], ["Ga", 0.4995, 0.0005, 0.0016], ["Ga", 0.6668, 0.3364, 0.0009], ["Ga", 0.8325, 0.6684, 0.9993], ["Ga", 0.8327, 0.1693, 0.0004], ["N", 0.168, 0.6694, 0.0136], ["N", 0.329, 0.9984, 0.0131], ["N", 0.1626, 0.1661, 0.0142], ["N", 0.3336, 0.498, 0.0142], ["N", 0.5001, 0.8335, 0.0141], ["N", 0.4986, 0.3321, 0.0139], ["N", 0.6666, 0.6672, 0.0135], ["N", 0.8346, 0.0033, 0.0135], ["N", 0.6682, 0.1707, 0.0142], ["N", 0.8355, 0.5032, 0.013], ["N", 0.9993, 0.8338, 0.0128], ["N", 0.0002, 0.3362, 0.0133], ["Ga", 0.1666, 0.6673, 0.0549], ["Ga", 0.332, 0.9993, 0.0548], ["Ga", 0.1656, 0.1665, 0.0552], ["Ga", 0.3334, 0.4994, 0.0553], ["Ga", 0.5004, 0.8334, 0.0553], ["Ga", 0.4998, 0.3331, 0.0552], ["Ga", 0.667, 0.667, 0.0549], ["Ga", 0.8339, 0.0007, 0.0549], ["Ga", 0.6674, 0.1676, 0.0553], ["Ga", 0.8342, 0.5008, 0.0547], ["Ga", 0.0001, 0.8335, 0.0546], ["Ga", 0.0001, 0.3339, 0.0548], ["N", 0.0, 0.5, 0.0687], ["N", 0.1667, 0.8333, 0.0687], ["N", 0.0, 0.0, 0.0687], ["N", 0.1667, 0.3333, 0.0687], ["N", 0.3333, 0.6667, 0.0687], ["N", 0.3333, 0.1667, 0.0687], ["N", 0.5, 0.5, 0.0687], ["N", 0.6667, 0.8333, 0.0687], ["N", 0.5, 0.0, 0.0687], ["N", 0.6667, 0.3333, 0.0687], ["N", 0.8333, 0.6667, 0.0687], ["N", 0.8333, 0.1667, 0.0687], ["Ga", 0.0, 0.5, 0.1102], ["Ga", 0.1667, 0.8333, 0.1102], ["Ga", 0.0, 0.0, 0.1102], ["Ga", 0.1667, 0.3333, 0.1102], ["Ga", 0.3333, 0.6667, 0.1102], ["Ga", 0.3333, 0.1667, 0.1102], ["Ga", 0.5, 0.5, 0.1102], ["Ga", 0.6667, 0.8333, 0.1102], ["Ga", 0.5, 0.0, 0.1102], ["Ga", 0.6667, 0.3333, 0.1102], ["Ga", 0.8333, 0.6667, 0.1102], ["Ga", 0.8333, 0.1667, 0.1102], ["N", 0.1667, 0.6667, 0.1238], ["N", 0.3333, 1.0, 0.1238], ["N", 0.1667, 0.1667, 0.1238], ["N", 0.3333, 0.5, 0.1238], ["N", 0.5, 0.8333, 0.1238], ["N", 0.5, 0.3333, 0.1238], ["N", 0.6667, 0.6667, 0.1238], ["N", 0.8333, 1.0, 0.1238], ["N", 0.6667, 0.1667, 0.1238], ["N", 0.8333, 0.5, 0.1238], ["N", 0.0, 0.8333, 0.1238], ["N", 1.0, 0.3333, 0.1238], ["Ga", 0.1667, 0.6667, 0.1653], ["Ga", 0.3333, 1.0, 0.1653], ["Ga", 0.1667, 0.1667, 0.1653], ["Ga", 0.3333, 0.5, 0.1653], ["Ga", 0.5, 0.8333, 0.1653], ["Ga", 0.5, 0.3333, 0.1653], ["Ga", 0.6667, 0.6667, 0.1653], ["Ga", 0.8333, 1.0, 0.1653], ["Ga", 0.6667, 0.1667, 0.1653], ["Ga", 0.8333, 0.5, 0.1653], ["Ga", 0.0, 0.8333, 0.1653], ["Ga", 1.0, 0.3333, 0.1653], ["N", 0.0, 0.5, 0.1789], ["N", 0.1667, 0.8333, 0.1789], ["N", 0.0, 0.0, 0.1789], ["N", 0.1667, 0.3333, 0.1789], ["N", 0.3333, 0.6667, 0.1789], ["N", 0.3333, 0.1667, 0.1789], ["N", 0.5, 0.5, 0.1789], ["N", 0.6667, 0.8333, 0.1789], ["N", 0.5, 0.0, 0.1789], ["N", 0.6667, 0.3333, 0.1789], ["N", 0.8333, 0.6667, 0.1789], ["N", 0.8333, 0.1667, 0.1789], ["Ga", 0.0, 0.5, 0.2204], ["Ga", 0.1667, 0.8333, 0.2204], ["Ga", 0.0, 0.0, 0.2204], ["Ga", 0.1667, 0.3333, 0.2204], ["Ga", 0.3333, 0.6667, 0.2204], ["Ga", 0.3333, 0.1667, 0.2204], ["Ga", 0.5, 0.5, 0.2204], ["Ga", 0.6667, 0.8333, 0.2204], ["Ga", 0.5, 0.0, 0.2204], ["Ga", 0.6667, 0.3333, 0.2204], ["Ga", 0.8333, 0.6667, 0.2204], ["Ga", 0.8333, 0.1667, 0.2204], ["N", 0.1667, 0.6667, 0.234], ["N", 0.3333, 1.0, 0.234], ["N", 0.1667, 0.1667, 0.234], ["N", 0.3333, 0.5, 0.234], ["N", 0.5, 0.8333, 0.234], ["N", 0.5, 0.3333, 0.234], ["N", 0.6667, 0.6667, 0.234], ["N", 0.8333, 1.0, 0.234], ["N", 0.6667, 0.1667, 0.234], ["N", 0.8333, 0.5, 0.234], ["N", 0.0, 0.8333, 0.234], ["N", 1.0, 0.3333, 0.234], ["H", 0.3333, 1.0, 0.2556], ["H", 0.1667, 0.1667, 0.2556], ["H", 0.3333, 0.5, 0.2556], ["H", 0.5, 0.8333, 0.2556], ["H", 0.6667, 0.6667, 0.2556], ["H", 0.6667, 0.1667, 0.2556], ["H", 0.8333, 0.5, 0.2556], ["H", 0.0, 0.8333, 0.2556], ["H", 1.0, 0.3333, 0.2556], ["Zr", 0.3045, 0.106, 0.8248], ["O", 0.3681, 0.6993, 0.6308], ["O", 0.1546, 0.0731, 0.7973], ["O", 0.3229, 0.9749, 0.6788], ["O", 0.7356, 0.1913, 0.7961], ["Nb", 0.0857, 0.429, 0.661], ["Zr", 0.636, 0.1725, 0.939], ["O", 0.0262, 0.51, 0.9602], ["O", 0.2317, 0.5995, 0.6756], ["O", 0.3882, 0.4708, 0.6911], ["O", 0.5358, 0.565, 0.8531], ["O", 0.3764, 0.2143, 0.8641], ["Zr", 0.999, 0.3545, 0.934], ["O", 0.3316, 0.6485, 0.963], ["O", 0.4601, 0.2596, 0.6969], ["O", 0.8088, 0.9698, 0.6877], ["Zr", 0.4537, 0.6189, 0.6613], ["O", 0.8535, 0.8692, 0.9085], ["O", 0.6025, 0.6261, 0.7435], ["O", 0.9209, 0.1921, 0.7302], ["O", 0.2204, 0.9379, 0.8555], ["O", 0.8226, 0.6532, 0.632], ["O", 0.5009, 0.9967, 0.6367], ["O", 0.0971, 0.7353, 0.9029], ["O", 0.3134, 0.0377, 0.7425], ["Zr", 0.6824, 0.0078, 0.6589], ["O", 0.4968, 0.0132, 0.8692], ["O", 0.5746, 0.5976, 0.9123], ["O", 0.8325, 0.1798, 0.9601], ["O", 0.4406, 0.5998, 0.7989], ["O", 0.1673, 0.1059, 0.6933], ["Nb", 0.1806, 0.183, 0.9357], ["Zr", 0.7636, 0.1264, 0.7602], ["Zr", 0.4857, 0.1712, 0.6595], ["O", 0.6475, 0.3135, 0.8404], ["Zr", 0.8252, 0.9923, 0.9363], ["O", 0.6598, 0.1643, 0.6821], ["Zr", 0.9878, 0.805, 0.9295], ["O", 0.6471, 0.6796, 0.6871], ["O", 0.6257, 0.404, 0.8906], ["Nb", 0.5407, 0.3922, 0.8531], ["O", 0.6378, 0.9379, 0.7435], ["Nb", 0.8549, 0.6967, 0.8183], ["O", 0.6681, 0.3501, 0.961], ["O", 0.1829, 0.3847, 0.6342], ["Nb", 0.8001, 0.3841, 0.8726], ["O", 0.1741, 0.5064, 0.9165], ["O", 0.3551, 0.8926, 0.9132], ["Nb", 0.0022, 0.0055, 0.7723], ["Nb", 0.3058, 0.1709, 0.726], ["Nb", 0.9915, 0.1105, 0.7065], ["O", 0.514, 0.0257, 0.964], ["Zr", 0.3818, 0.5323, 0.9323], ["O", 0.7361, 0.278, 0.7401], ["Zr", 0.7249, 0.7, 0.8796], ["O", 0.9837, 0.5091, 0.865], ["O", 0.7702, 0.5639, 0.8529], ["O", 0.9807, 0.8289, 0.6813], ["O", 0.9519, 0.4174, 0.6924], ["O", 0.1401, 0.8042, 0.9588], ["Nb", 0.5146, 0.8869, 0.8935], ["O", 0.6909, 0.8569, 0.9621], ["Zr", 0.8187, 0.7831, 0.6571], ["O", 0.8297, 0.6665, 0.9595], ["Zr", 0.5469, 0.4794, 0.7106], ["O", 0.5058, 0.5284, 0.6333], ["Zr", 0.2242, 0.7009, 0.9337], ["O", 0.505, 0.8262, 0.6792], ["O", 0.8969, 0.0762, 0.784], ["O", 0.0332, 0.2421, 0.679], ["O", 0.6222, 0.3031, 0.634], ["O", 0.6683, 0.0179, 0.9149], ["Zr", 0.3274, 0.8105, 0.6607], ["O", 0.9895, 0.9623, 0.6344], ["O", 0.8245, 0.8104, 0.8424], ["O", 0.8934, 0.922, 0.7346], ["O", 0.8325, 0.6347, 0.9074], ["O", 0.1634, 0.3328, 0.9608], ["O", 0.4936, 0.1763, 0.9158], ["O", 0.8154, 0.1424, 0.6331], ["O", 0.9158, 0.8195, 0.7857], ["O", 0.1804, 0.8276, 0.6347], ["O", 0.4119, 0.7106, 0.9132], ["Zr", 0.6705, 0.508, 0.9343], ["O", 0.9963, 0.4775, 0.6345], ["Zr", 0.5089, 0.4856, 0.7825], ["O", 0.4426, 0.0688, 0.8119], ["O", 0.1262, 0.1473, 0.7424], ["Zr", 0.1373, 0.7183, 0.8597], ["O", 0.9958, 0.9932, 0.9592], ["O", 0.3087, 0.3339, 0.9148], ["O", 0.6776, 0.8389, 0.6354], ["O", 0.6979, 0.5568, 0.7976], ["O", 0.7858, 0.2206, 0.8604], ["Nb", 0.7703, 0.3348, 0.7032], ["Zr", 0.6242, 0.1017, 0.8295], ["O", 0.4317, 0.3321, 0.815], ["O", 0.8238, 0.3394, 0.9129], ["O", 0.2954, 0.1729, 0.963], ["Zr", 0.4799, 0.717, 0.834], ["O", 0.5846, 0.9058, 0.8204], ["O", 0.4279, 0.3513, 0.7467], ["O", 0.0248, 0.7037, 0.8249], ["O", 0.6056, 0.8103, 0.8722], ["O", 0.1583, 0.0184, 0.9142], ["O", 0.3165, 0.1379, 0.6354], ["Zr", 0.3339, 0.0459, 0.8926], ["O", 0.7232, 0.4719, 0.6993], ["Zr", 0.6924, 0.8187, 0.7237], ["Zr", 0.1456, 0.9683, 0.6601], ["O", 0.0066, 0.1773, 0.9201], ["O", 0.5071, 0.4994, 0.9613], ["O", 0.3162, 0.7162, 0.8536]]}, "definitions": "The barrier for holes is the channel's valence edge less the insulator's, and that for electrons is the insulator's conduction edge less the channel's. By our own rule, the glass's valence edge passes over one filled level for every 20 anions, which in oxides usually puts it 0.2 to 0.7 eV under the highest, and with nitrogen can put it further. Its conduction edge passes over up to as many empty levels that are spread over fewer than ten atoms.", "run_times": ["r²SCAN and HSE06 on the channel's crystal (4 atoms): 11 s on 16 vCPUs (Intel Xeon).", "melt, quench and vibrations of the glass with PET-MAD, 6 runs (104 atoms): 1,535 to 2,185 s each on 4 vCPUs (AMD EPYC).", "r²SCAN relaxation of the glass in the DFT code, 6 runs (104 atoms): 171 to 678 s each on 16 vCPUs (AMD EPYC, Intel Xeon).", "levels of the glass in the DFT code, once with HSE06 and twice with dielectric-dependent PBE0, 6 runs (104 atoms): 225 to 460 s each on 16 vCPUs (AMD EPYC, Intel Xeon).", "melt and quench of the insulator on the channel with PET-MAD, 10 runs (281 atoms): 625 to 1,730 s each on 16 vCPUs (AMD EPYC, Intel Xeon).", "r²SCAN relaxation of the stack in the DFT code, 10 runs (371 atoms): 413 to 655 s each on 16 vCPUs (AMD EPYC, Intel Xeon)."]}